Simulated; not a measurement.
{"formula": "Mg3Pd2Zn7", "space_group": "R-3m", "property": "relaxed structure and formation energy", "method": {"name": "r²SCAN", "program": "dft", "known_error": "On alloys and other crystals with few anions or none in our tests, it missed measured formation enthalpies by 0.05 eV per atom and volumes by 1.5% on average. Its competing phases and elements may have used any of our builds. Put on one zero, their energies agreed within 0.13 meV per atom in nine of ten, but about one magnetic run in fifty ended in another state."}, "notes": ["A learned potential took the relaxation's first steps, and DFT finished it. No distortion of lower symmetry was looked for, except any that an order of spins or orbitals brings, so the crystal may be unstable against one.", "The hull is built from a list of measured and predicted phases of these elements, in the same method. Most of those were relaxed by a learned potential and then loosely by DFT, which in a few left the potential's cell as it was.", "In our tests the cohesive energies of 22 transition metals missed by 0.4 eV per atom on average, and a compound carries its elements' errors in proportion.", "The states at the Fermi level are averaged over about 0.1 eV.", "A label such as Mg1 counts that element's sites, in the structure's order.", "The formation energy is relative to hcp Mg, fcc Pd (ferromagnetic in r²SCAN, unlike the real metal; the moments lower that metal by about 10 meV per Pd atom) and hcp Zn.", "Our list of phases has no other structure of this formula, so none was compared."], "values": {"formation_energy_eV_per_atom": -0.294, "energy_above_hull_meV_per_atom": 81, "cohesive_energy_eV_per_atom": 2.26, "band_gap_eV": 0.0, "states_at_fermi_level_per_eV_per_atom": 0.33, "unenhanced_sommerfeld_coefficient_mJ_per_K2_per_mol_of_atoms": 0.77, "density_g_per_cm3": 6.42, "volume_Å3_per_atom": 16.03, "magnetic_order": "none", "dimensions_of_bonding": 3, "is_polar": false, "nearest_neighbours_Å": {"Zn–Zn": 2.53, "Pd–Zn": 2.59, "Mg–Pd": 2.95, "Mg–Zn": 2.99}, "neighbours": {"Mg1": "6 Pd at 2.95 Å and 12 Zn at 3.32 Å", "Mg2": "12 Zn (3 at 2.99, 6 at 3.02 and 3 at 3.03 Å) and 3 Mg at 3.13 Å", "Pd": "6 Zn at 2.59 Å, 3 Mg at 2.95 Å and 3 Pd at 2.95 Å", "Zn1": "6 Zn at 2.60 Å and 6 Mg at 2.99 Å [icosahedron]", "Zn2": "5 Zn (2 at 2.53, 2 at 2.57 and 1 at 2.60 Å), 2 Pd at 2.59 Å and 5 Mg (2 at 3.02, 1 at 3.03 and 2 at 3.32 Å) [distorted icosahedron]"}, "lowest_mixture_of_other_formulas": [{"formula": "Mg2PdZn3", "space_group": "R-3m", "share_of_atoms": 0.75, "formation_energy_eV_per_atom": -0.409, "structure_is_from": "Alexandria"}, {"formula": "Pd2Zn11", "space_group": "I-43m", "share_of_atoms": 0.217, "formation_energy_eV_per_atom": -0.261, "structure_is_by_analogy": true}, {"formula": "PdZn3", "space_group": "I4/mmm", "share_of_atoms": 0.033, "formation_energy_eV_per_atom": -0.376, "structure_is_from": "the Materials Project"}], "energy_above_that_mixture_meV_per_atom": 81}, "structure": {"cell": {"a": 5.103, "c": 25.586}, "sites": [["Mg", "3a", 0, 0, 0], ["Mg", "6c", 0, 0, 0.1461], ["Pd", "6c", 0, 0, 0.3335], ["Zn", "3b", 0, 0, 0.5], ["Zn", "18h", 0.1654, 0.8346, 0.25]], "relaxed_in": "r²SCAN", "before_relaxation": {"source": "a calculated one from the Alexandria database", "space_group": "R-3m", "cell": {"a": 5.145, "c": 26.161}, "sites": [["Mg", "3a", 0, 0, 0], ["Mg", "6c", 0, 0, 0.1458], ["Pd", "6c", 0, 0, 0.3337], ["Zn", "3b", 0, 0, 0.5], ["Zn", "18h", 0.1651, 0.8349, 0.2504]]}}, "notes_on_the_results": {"notes": ["No lower state came from starting with parallel or opposed spins."]}, "run_times": {"relaxation_and_ground_state": ["The learned potential PET-MAD, first guess at the structure, which DFT may not use (12 atoms): 13 s on 4 vCPUs (Intel Xeon).", "r²SCAN single point, 8 runs (12 atoms): from 8 s (49 k-points, spin-polarised) to 26 s (196 k-points, spin-polarised, light settings) on 4 vCPUs (AMD EPYC), summing to 1.9 min.", "r²SCAN single point, 3 runs (24 atoms, spin-polarised, light settings): from 8 s (98 k-points) to 13 s (100 k-points) on 16 vCPUs (AMD EPYC), summing to 33 s.", "r²SCAN relaxation, 2 runs (12 atoms): 10 s (242 k-points, 5 steps) and 11 s (500 k-points, 4 steps) on 16 vCPUs (AMD EPYC).", "r²SCAN single point with band energies (12 atoms, 256 k-points, bands at 150 k-points): 13 s on 16 vCPUs (AMD EPYC).", "Together these used 26 vCPU-minutes."]}}